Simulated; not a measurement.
{"formula": "RbCuCl3", "space_group": "C2/c", "property": "lattice thermal conductivity", "of": {"temperature_K": 600}, "method": {"name": "the phonons' Boltzmann equation with three-phonon, four-phonon and isotope scattering but none by spins, and wave-like tunnelling between branches, on forces from r²SCAN+rVV10", "program": "The DFT code, phono3py 4.13 and FourPhonon 1.3, with our own scripts for the force constants", "known_error": "In our tests near 300 K, some in PBEsol, crystals that were too anharmonic for this method or had imaginary modes came out at 0.3 to 4 times the measured value."}, "notes": ["The crystal is taken as perfectly ordered, and any mixing of its elements on one kind of site, as in a solid solution, would usually lower the conductivity, and greatly if their masses differ widely.", "An element's sites are numbered in the order in which the structure lists them.", "Wavevectors q are in the reciprocal axes of the conventional cell.", "The remaining notes are on the crystal's structure and ground state.", "A real form can lie above another if it is made at high pressure or temperature. DFT can also misrank two forms, as r²SCAN puts rutile above anatase, and hcp Co above bcc.", "Without a U, the gap in r²SCAN+rVV10 of a compound with moments on an open d shell can be several times too narrow.", "r²SCAN+rVV10 can choose the wrong magnetic order, or give one to a crystal that really has none."], "caution": "Some of these results are doubtful; see the notes after them.", "values": {"conductivity_W_per_m_K": null}, "structure": {"cell": {"a": 11.945, "b": 6.84, "c": 12.099, "beta": 90.53}, "sites": [["Rb", "8f", 0.1669, 0.4795, 0.3733], ["Cu", "4a", 0, 0, 0], ["Cu", "4e", 0, 0.9571, 0.25], ["Cl", "8f", 0.0745, 0.2025, 0.1377], ["Cl", "8f", 0.0847, 0.2764, 0.6434], ["Cl", "8f", 0.1645, 0.0181, 0.9052]], "relaxed_in": "r²SCAN+rVV10", "starting_structure": "a calculated one from the Materials Project"}, "ground_state": {"method": "r²SCAN+rVV10", "program": "dft", "energy_above_hull_meV_per_atom": 15, "magnetic_order": "antiferromagnetic"}, "notes_on_the_results": {"notes": ["The conductivity isn't settled, since in displacements as large as thermal motion's at 600 K the cubic forces are 35.1% of the harmonic ones, and we trust force constants of the lattice at rest only up to 30%. The fitted force constants give no imaginary phonon.", "Its phonons' widths are on average 19.0% of their frequencies, counting none as over 100%, where we trust this perturbation theory only up to 8%. Without four-phonon scattering, whose calculated rates are unsure once they are so high, the mean width would be 11.7%. The solution itself came to 0.39 W/(m K), as a mean over directions. That and the figures below may be far off, and count as no values. In our tests, crystals that were too anharmonic mostly came out at 0.4 to 0.9 times their measured conductivities, but CuI at 4 times. The force constants were fitted to the forces in 36 randomly displaced supercells, with Born charges found by perturbation theory with PBEsol+U, on the crystal as relaxed in that, with a U of 7 eV on Cu.", "By direction, the solution came to 0.36 W/(m K) along a, 0.31 along b and 0.50 along c, and its principal values are 0.31, 0.34 and 0.51. The lowest lies along b.", "The forces are those of the antiferromagnetic state that was calculated, at 0 K. Its spins then have less symmetry than the crystal, so the fit averages the force constants over their domains, and misses the harmonic forces by 0.5%. Heat that the spins carry is left out, and so is their scattering of phonons. That scattering would lower the lattice's part, above all where the spins are disordered. In our test at 300 K, MnF₂, MnO and MnTe, and NiO and Fe₂O₃ with a U, came out at 0.7 to 1.4 times their measured conductivities, but Cr₂O₃ at 3.4 times.", "The heat capacity is 1.66 MJ/(m³ K). In displacements as large as classical thermal motion's, the cubic forces are 35% of the harmonic ones. The strongest bonds set that figure, which says little of a loosely held atom. Over all the modes, most of which carry little heat, the phonons' widths are on average 19.0% of their frequencies, and would be 11.7% without four-phonon scattering. Four-phonon collisions make 29% of the scattering of those that carry the heat.", "Half of the heat is carried by phonons below 27 cm⁻¹, and nine tenths below 66, in a spectrum that reaches 302 and whose widest gap runs from 203 to 239. Half is carried by free paths of over 3.2 nm, in modes that hold 0.75% of the heat capacity. Half is carried by phonons that are faster than 1.7 km/s, and half by those that live longer than 1.7 ps. These medians follow whichever modes still carry the heat, so more scattering can raise them.", "By frequency, in steps of 10 cm⁻¹ from zero, the shares of the heat are 6, 27, 24, 16, 8, 7, 4, 2, 1 and 1%, with 5% above 100. By branch, counted from the lowest at each wavevector, the first 6 carry 24, 22, 19, 6, 6 and 2%, and the other 54 together 20%.", "These are the 8 modes with the largest shares of the heat on this mesh of 350 wavevectors, each with its number of equivalent wavevectors, its frequency, speed and lifetime, and their joint share: branch 3 at q = (1/5, 0, 0), ×2, 18 cm⁻¹, 3.2 km/s, 6.9 ps, 3.4%; branch 3 at q = (0, 1/7, 0), ×2, 23 cm⁻¹, 3.2 km/s, 4.2 ps, 2.7%; branch 1 at q = (1/5, 0, 0), ×2, 8 cm⁻¹, 1.9 km/s, 14 ps, 2.5%; branch 3 at q = (0, 0, 1/5), ×2, 18 cm⁻¹, 3.3 km/s, 4.2 ps, 2.1%; branch 2 at q = (0, 0, 1/5), ×2, 7 cm⁻¹, 1.6 km/s, 17 ps, 2.1%; branch 3 at q = (1/5, 1/7, 0), ×4, 29 cm⁻¹, 3.1 km/s, 2.3 ps, 2.1%; branch 2 at q = (1/5, 0, 0), ×2, 11 cm⁻¹, 1.9 km/s, 11 ps, 1.9%; branch 3 at q = (0, 1/7, 1/5), ×4, 25 cm⁻¹, 2.8 km/s, 2.1 ps, 1.6%. The modes nearest Γ also stand for the longer waves that the mesh misses, so their shares, and those of the lowest frequencies, depend on the mesh. The four-phonon rates are sampled at random, so the lifetime and share of a mode that is scattered mostly that way can be far off.", "It would be 20% higher without four-phonon scattering, the same with one isotope of each element, and the same by relaxation times, which treat every collision as resisting the flow. Tunnelling between modes gives 57% of it, or 0.22 W/(m K), which is left out of the shares of the heat above. Our own correction for the longest sound waves, which phono3py's mesh samples poorly, gives 6% of the conductivity. In grains of 100 nm, whose walls scatter every phonon, it is 0.37 W/(m K), or 95% as much. That includes 0.22 W/(m K) of tunnelling, which was calculated again with the walls' scattering added to the modes' widths. Of the heat in those grains, tunnelling aside, half is carried below 29 cm⁻¹ and nine tenths below 68, and the lowest three branches carry 64%. With tunnelling, the conductivity within such a grain is 0.34 W/(m K) along a, 0.30 along b and 0.49 along c. Tunnelling isn't calculated again for the mean values without four-phonon scattering and with one isotope of each element, but is held at 0.22 W/(m K).", "By the fitted force constants, the lowest optical mode at Γ is 37 cm⁻¹, moving the atoms mostly along b, with 42% of its kinetic energy on Rb, 40% on Cl (17% on Cl2 and 16% on Cl1) and 18% on Cu (18% on Cu2); and the lowest mode of the waves that double the cell, at q = (0, 0, 1/2), is 17 cm⁻¹, moving the atoms mostly along b, with 44% of its kinetic energy on Cl (16% on Cl1 and 14% on Cl3), 34% on Rb and 22% on Cu (12% on Cu2). Under 40 cm⁻¹ the fit can be off by tens of cm⁻¹, and can hide a weak instability. A mode can be low because its atoms are heavy, so these shares needn't show which atom is held most loosely.", "At 600 K its phonons are strongly damped. Heat then also shifts their frequencies, which is left out, and can change the value by a third or more.", "A separate calculation of its harmonic spectrum, by frozen waves, found no imaginary mode at its own wavevectors.", "The remaining notes are on the crystal's structure and ground state.", "The crystal lies 15 meV per atom above another structure of this formula, one from the Materials Project in space group I4/mcm."]}, "run_times": {"this_property": ["Drawing of randomly displaced supercells: 2 s on 4 vCPUs (AMD EPYC).", "r²SCAN+rVV10 single point, 40 runs (spin-polarised): from 37 s (160 atoms, 1 k-point) to 5.6 min (200 atoms, 2×2×2 k-mesh) on 16 vCPUs, summing to 65 min.", "PBEsol+U single point, 4 runs (40 atoms, spin-polarised): from 13 s (12 k-points) to 35 s (48 k-points) on 16 vCPUs (AMD EPYC), summing to 98 s.", "PBEsol+U search for the lowest filling of the orbitals (40 atoms, 4 k-points, spin-polarised, light settings): 25 s on 4 vCPUs (AMD EPYC).", "PBEsol+U relaxation (40 atoms, 24 k-points, spin-polarised, 5 steps): 38 s on 16 vCPUs (AMD EPYC).", "PBEsol+U single point with band energies, 2 runs (40 atoms, 48 k-points, spin-polarised): 93 s (bands at 68 k-points) and 96 s (bands at 58 k-points) on 16 vCPUs (AMD EPYC).", "PBEsol+U DFPT permittivity and Born charges with their ground state (40 atoms, 24 k-points, further k-points of its own for the field's response, spin-polarised): 4.5 min on 16 vCPUs (AMD EPYC).", "phono3py and FourPhonon, phonon Boltzmann transport with three-phonon scattering and randomly sampled four-phonon processes, after a fit of force constants to given forces (20 atoms, 350 three-phonon q-points): 20 min on 16 vCPUs (AMD EPYC).", "Together these used 25 vCPU-hours."]}}